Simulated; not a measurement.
{"material": "amorphous In₈₅Si₁₅ oxide", "nominal_atomic_percent": {"In": 33.01, "O": 61.17, "Si": 5.83}, "how_its_cells_were_made": "The learned potential PET-MAD-S 1.6 cooled 6 melts of about 103 atoms (starting temperature 3100 to 3600 K) at 68 to 79 K/ps, with its pressure corrected to DFT's, to 45% of their starting temperature, and then to 300 K in a few ps. VASP, in r²SCAN+rVV10 without spin, then relaxed each glass's atoms and volume at 0 K. Springs kept the hot anions from pairing. So fast a quench leaves more disorder than a real glass has, and the composition may really crystallise or unmix.", "cell": "Number 6 of 6. One cell's values scatter about the glass's.", "atoms_in_the_cell": {"In": 34, "O": 63, "Si": 6}, "structure": {"method": "A learned potential's quench, last relaxed in r²SCAN+rVV10 by our DFT code.", "cubic_cell_side_angstrom": 11.018, "positions_angstrom": {"In": [[3.27, 7.63, 6.92], [6.19, 8.73, 5.83], [9.99, 3.54, 5.33], [10.5, 0.32, 10.77], [5.18, 1.84, 8.19], [8.43, 5.99, 6.47], [10.69, 8.4, 8.94], [7.2, 1.26, 5.26], [5.54, 7.26, 1.1], [5.62, 8.99, 8.93], [2.94, 5.36, 2.17], [0.46, 8.86, 2.22], [8.26, 10.87, 8.39], [0.24, 5.46, 7.75], [2.52, 10.1, 8.85], [2.11, 3.3, 4.82], [2.67, 6.71, 9.81], [8.44, 3.02, 8.66], [9.31, 9.02, 5.57], [0.66, 6.37, 4.46], [6.47, 10.07, 2.98], [8.29, 8.83, 0.5], [5.4, 3.9, 10.79], [5.51, 5.4, 4.48], [5.57, 5.35, 7.64], [8.04, 3.41, 2.28], [2.84, 2.09, 0.33], [6.2, 0.81, 0.18], [10.44, 1.1, 3.32], [8.79, 6.89, 3.16], [10.22, 5.81, 0.31], [3.68, 0.07, 5.74], [4.72, 2.53, 3.12], [3.39, 8.22, 3.52]], "O": [[7.27, 8.06, 2.31], [8.84, 5.29, 1.84], [9.05, 1.38, 9.75], [0.88, 4.76, 5.81], [0.44, 6.42, 9.68], [2.39, 5.72, 7.76], [10.03, 7.74, 1.34], [4.12, 0.61, 1.34], [4.19, 9.57, 7.44], [7.27, 9.15, 7.54], [2.25, 7.61, 5.17], [6.46, 5.7, 10.84], [1.07, 4.37, 3.12], [10.52, 10.72, 1.79], [4.79, 9.17, 1.91], [1.55, 3.4, 8.16], [9.23, 9.71, 9.88], [4.69, 9.55, 4.59], [10.13, 7.18, 7.16], [3.45, 4.48, 9.75], [6.29, 3.98, 3.21], [7.59, 10.17, 4.84], [1.75, 10.41, 6.35], [6.13, 1.07, 3.45], [9.57, 4.22, 7.28], [0.41, 2.15, 4.84], [7.34, 6.21, 8.33], [5.41, 1.04, 6.36], [1.89, 8.18, 8.41], [2.36, 9.7, 2.1], [1.17, 1.63, 10.05], [3.68, 4.4, 4.05], [1.68, 7.05, 2.68], [6.38, 8.51, 10.71], [3.57, 6.62, 0.6], [0.78, 4.44, 0.59], [7.52, 10.69, 1.27], [4.71, 6.63, 2.97], [6.35, 3.55, 8.79], [0.26, 1.24, 7.48], [10.23, 9.93, 7.3], [7.83, 7.51, 5.13], [8.17, 1.54, 7.1], [9.6, 5.49, 4.64], [10.08, 2.76, 1.94], [10.43, 8.11, 4.01], [0.81, 9.91, 10.03], [3.94, 3.61, 1.38], [1.48, 2.11, 1.86], [4.56, 2.0, 10.18], [6.79, 4.73, 6.01], [3.67, 9.72, 10.58], [8.8, 4.63, 9.98], [3.29, 1.64, 4.44], [2.87, 1.1, 8.13], [8.71, 2.3, 4.14], [6.26, 0.14, 9.21], [6.84, 2.69, 0.73], [10.45, 10.82, 5.02], [4.55, 7.03, 8.66], [5.07, 6.88, 6.0], [8.76, 7.1, 10.29], [4.09, 3.73, 7.25]], "Si": [[0.55, 3.45, 1.85], [2.94, 4.27, 8.24], [0.24, 10.95, 6.44], [3.65, 10.07, 1.15], [7.78, 5.91, 9.86], [1.43, 1.8, 8.45]]}}, "density": {"method": "The volume that VASP's r²SCAN+rVV10 gave after the learned potential's quench.", "known_error": "It was 4% from the measured density (root mean square) in 45 oxide glasses and dense films.", "g_per_cm3": 6.31}, "thermal_conductivity": {"method": "Calculated by the harmonic theory of Allen and Feldman, in r²SCAN+rVV10 without spin, by our plane-wave PAW DFT code. That relaxed the cell's atoms again at its volume, to 0.003 eV/Å, and found its force constants by perturbation theory, at 500 eV and Γ. They were interpolated to 4×4×4 wavevectors, with the long-ranged forces of the Born charges. A mode's diffusivity sums its couplings to the others by the heat flux, and we gave that sum's delta function a Gaussian's standard deviation of 1.1 meV, which is four spacings of the lower half of the modes. The modes have Bose–Einstein statistics, and the structure is frozen at every temperature. Anharmonicity, the long free paths of sound waves, any electrons' heat and a film's interfaces are left out.", "known_error": "It usually reads low, and it failed its check on films. For about 55 bulk oxide glasses at room temperature, it gave a median 0.8 of the measured value, and 0.65 to 1.1 for eight in ten. About a quarter of those were measured as diffusivities, which we multiplied by our own heat capacities. For 19 oxide and nitride films the median was 0.8 too, but that range was 0.5 to 1.6, and it predicted the changes between one laboratory's films no better than assuming none. In–Zn and In–Ga–Zn oxides read 0.45 to 0.75, and no oxide of Hf or Zr could be checked. Other temperatures are nearly unchecked, and the cold values can be much lower still, as Si₃N₄'s was at 100 K.", "at_300_k_w_per_m_k": 0.741, "along_x_y_and_z_at_300_k_w_per_m_k": [0.726, 0.739, 0.758], "by_temperature_w_per_m_k": {"100 K": 0.421, "150 K": 0.552, "200 K": 0.641, "250 K": 0.7, "300 K": 0.741, "400 K": 0.79, "500 K": 0.816, "600 K": 0.832}}, "dielectric_response": {"method": "Perturbation theory in r²SCAN+rVV10 by our DFT code, on a shifted 2×2×2 mesh, with the ions' part from the harmonic modes at Γ. One soft mode can dominate that part in a cell.", "known_error": "These weren't themselves checked against measurements. In 356 oxide cells both constants were a median 2% above those of a method in VASP, whose static constant erred by about 25% against measured oxides. That one was 1.6 to 1.8 times too high for five of nine films with much La or Zr, and only 0.4 to 0.6 of the four highest measured constants, those of Nb₂O₅, SrTa₂O₆, LaLuO₃ and a bismuth borate.", "electronic_dielectric_constant": 4.11, "static_dielectric_constant": 13.4, "mean_born_charges_e": {"In": 3.25, "O": -2.06, "Si": 3.23}}, "run_times": ["r²SCAN+rVV10 relaxation, perturbation theory with a field and Allen–Feldman sums in our DFT code (103 atoms): 727 s on 16 vCPUs (AMD EPYC)."]}